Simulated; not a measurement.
{"material": "amorphous Ca₀.₆Al₀.₄O₁.₂ on GaN", "family": "amorphous insulators on GaN and silicon carbide", "design": {"channel": "GaN", "host": "Ca", "guest": "Al", "share": 0.4, "nitrogen": 0}, "what": "one periodic stack of amorphous Ca₀.₆Al₀.₄O₁.₂ and GaN(0001), with two interfaces", "formula": "Al22Ca33Ga120H18N120O75", "method": "Quenched from the melt with the learned potential PET-MAD, and partly relaxed in r²SCAN with the channel's inner planes held. The barriers use this stack's line-up, HSE06 edges for the channel, and dielectric-dependent PBE0 edges for the vibrating glass. The channel is two mirrored halves, whose backs are capped with hydrogen and face each other across a gap.", "check_against_measurements": {"summary": "Barriers for holes were compared with 18 photoemission values from three groups, mostly of simple oxides on GaN. A change of insulator within one group's values was 0.63 eV off, against 1.03 eV for predicting no change, but among the metal oxides alone it was hardly better than predicting no change. Barriers for electrons failed the same check (1.6 eV off, no better than no change), and oxynitrides, the interface's own dipole and the other properties are unchecked.", "properties": {"barrier for holes": {"bar": "missed, with an error in a change of 0.63 eV, where 0.5 was allowed and predicting no change gives 1.03", "least_change_taken_as_resolved": "0.65 eV"}}, "failed": {"barrier for electrons": "an error in a change of 1.63 eV, against a bar of 0.50 and 1.60 for predicting no change"}}, "known_limit": "Against 12 measured cases on GaN and SiC, ten of this method's conduction edges were within about 0.8 eV, as often high as low. MgO's was about 3 eV too low, and that of an oxide of Al and Ti 1.5 eV too high. So a change in the barrier for electrons between insulators was no better than predicting none.", "caveats": ["By our own rule, a cell is partly crystallised if its cations' strongest Bragg peak is over half a perfect crystal's. Glassy ones have 0.15 to 0.4 of it, and some lie between.", "The hybrid's gaps of these glasses can miss those of real films by about 2 eV either way. Silica's is 9.9 eV against a measured 8.9 (Afanas'ev and Stesmans, 2000), and MgO's barriers on GaN are 2.3 eV for holes and 0.1 for electrons, against a measured 1.2 and 2.8 (Supardan and colleagues, 2019)."], "quench_ps": 13.8, "partly_crystallised": false, "strongest_bragg_peak_of_the_cations": 0.21, "barriers_ev": {"electrons": 0.93, "holes": 1.907}, "r2scan_gap_at_one_k_point_ev": 2.392, "largest_force_left_ev_angstrom": 0.048, "structure_from_learned_potential": {"lattice_angstrom": [[9.567, 5.524, 0.0], [-9.567, 5.524, 0.0], [0.0, 0.0, 50.219]], "sites_fractional": [["Ga", 0.0012, 0.5011, 0.5514], ["Ga", 0.168, 0.8335, 0.559], ["Ga", 0.0032, 0.0009, 0.5608], ["Ga", 0.1707, 0.3342, 0.5596], ["Ga", 0.3372, 0.6657, 0.5552], ["Ga", 0.3343, 0.1659, 0.5593], ["Ga", 0.5, 0.5, 0.5586], ["Ga", 0.6683, 0.8375, 0.5582], ["Ga", 0.5002, 0.0009, 0.5581], ["Ga", 0.6662, 0.3336, 0.5617], ["Ga", 0.831, 0.6707, 0.5623], ["Ga", 0.8383, 0.1701, 0.5607], ["N", 0.1676, 0.6676, 0.5445], ["N", 0.3327, 0.9986, 0.5454], ["N", 0.1672, 0.1675, 0.5462], ["N", 0.3343, 0.4972, 0.545], ["N", 0.5034, 0.8365, 0.5446], ["N", 0.5029, 0.3347, 0.5463], ["N", 0.6677, 0.6677, 0.5461], ["N", 0.8376, 0.0051, 0.5467], ["N", 0.6709, 0.169, 0.5473], ["N", 0.8334, 0.5034, 0.5476], ["N", 0.999, 0.8304, 0.5472], ["N", 0.0017, 0.3337, 0.5459], ["Ga", 0.1681, 0.6688, 0.5057], ["Ga", 0.3333, 0.0002, 0.507], ["Ga", 0.1667, 0.1661, 0.5076], ["Ga", 0.3336, 0.4986, 0.5066], ["Ga", 0.5016, 0.8348, 0.5064], ["Ga", 0.5001, 0.3331, 0.5076], ["Ga", 0.6669, 0.6668, 0.5075], ["Ga", 0.8344, 0.0008, 0.5077], ["Ga", 0.6676, 0.1672, 0.5079], ["Ga", 0.8304, 0.5007, 0.5073], ["Ga", 0.9993, 0.8328, 0.508], ["Ga", 0.0001, 0.3309, 0.5064], ["N", 0.0, 0.5, 0.4942], ["N", 0.1667, 0.8333, 0.4942], ["N", 0.0, 0.0, 0.4942], ["N", 0.1667, 0.3333, 0.4942], ["N", 0.3333, 0.6667, 0.4942], ["N", 0.3333, 0.1667, 0.4942], ["N", 0.5, 0.5, 0.4942], ["N", 0.6667, 0.8333, 0.4942], ["N", 0.5, 0.0, 0.4942], ["N", 0.6667, 0.3333, 0.4942], ["N", 0.8333, 0.6667, 0.4942], ["N", 0.8333, 0.1667, 0.4942], ["Ga", 0.0, 0.5, 0.4553], ["Ga", 0.1667, 0.8333, 0.4553], ["Ga", 0.0, 0.0, 0.4553], ["Ga", 0.1667, 0.3333, 0.4553], ["Ga", 0.3333, 0.6667, 0.4553], ["Ga", 0.3333, 0.1667, 0.4553], ["Ga", 0.5, 0.5, 0.4553], ["Ga", 0.6667, 0.8333, 0.4553], ["Ga", 0.5, 0.0, 0.4553], ["Ga", 0.6667, 0.3333, 0.4553], ["Ga", 0.8333, 0.6667, 0.4553], ["Ga", 0.8333, 0.1667, 0.4553], ["N", 0.1667, 0.6667, 0.4425], ["N", 0.3333, 1.0, 0.4425], ["N", 0.1667, 0.1667, 0.4425], ["N", 0.3333, 0.5, 0.4425], ["N", 0.5, 0.8333, 0.4425], ["N", 0.5, 0.3333, 0.4425], ["N", 0.6667, 0.6667, 0.4425], ["N", 0.8333, 1.0, 0.4425], ["N", 0.6667, 0.1667, 0.4425], ["N", 0.8333, 0.5, 0.4425], ["N", 0.0, 0.8333, 0.4425], ["N", 1.0, 0.3333, 0.4425], ["Ga", 0.1667, 0.6667, 0.4036], ["Ga", 0.3333, 1.0, 0.4036], ["Ga", 0.1667, 0.1667, 0.4036], ["Ga", 0.3333, 0.5, 0.4036], ["Ga", 0.5, 0.8333, 0.4036], ["Ga", 0.5, 0.3333, 0.4036], ["Ga", 0.6667, 0.6667, 0.4036], ["Ga", 0.8333, 1.0, 0.4036], ["Ga", 0.6667, 0.1667, 0.4036], ["Ga", 0.8333, 0.5, 0.4036], ["Ga", 0.0, 0.8333, 0.4036], ["Ga", 1.0, 0.3333, 0.4036], ["N", 0.0, 0.5, 0.3908], ["N", 0.1667, 0.8333, 0.3908], ["N", 0.0, 0.0, 0.3908], ["N", 0.1667, 0.3333, 0.3908], ["N", 0.3333, 0.6667, 0.3908], ["N", 0.3333, 0.1667, 0.3908], ["N", 0.5, 0.5, 0.3908], ["N", 0.6667, 0.8333, 0.3908], ["N", 0.5, 0.0, 0.3908], ["N", 0.6667, 0.3333, 0.3908], ["N", 0.8333, 0.6667, 0.3908], ["N", 0.8333, 0.1667, 0.3908], ["Ga", 0.0, 0.5, 0.3518], ["Ga", 0.1667, 0.8333, 0.3518], ["Ga", 0.0, 0.0, 0.3518], ["Ga", 0.1667, 0.3333, 0.3518], ["Ga", 0.3333, 0.6667, 0.3518], ["Ga", 0.3333, 0.1667, 0.3518], ["Ga", 0.5, 0.5, 0.3518], ["Ga", 0.6667, 0.8333, 0.3518], ["Ga", 0.5, 0.0, 0.3518], ["Ga", 0.6667, 0.3333, 0.3518], ["Ga", 0.8333, 0.6667, 0.3518], ["Ga", 0.8333, 0.1667, 0.3518], ["N", 0.1667, 0.6667, 0.3391], ["N", 0.3333, 1.0, 0.3391], ["N", 0.1667, 0.1667, 0.3391], ["N", 0.3333, 0.5, 0.3391], ["N", 0.5, 0.8333, 0.3391], ["N", 0.5, 0.3333, 0.3391], ["N", 0.6667, 0.6667, 0.3391], ["N", 0.8333, 1.0, 0.3391], ["N", 0.6667, 0.1667, 0.3391], ["N", 0.8333, 0.5, 0.3391], ["N", 0.0, 0.8333, 0.3391], ["N", 1.0, 0.3333, 0.3391], ["H", 0.3333, 1.0, 0.3188], ["H", 0.1667, 0.1667, 0.3188], ["H", 0.3333, 0.5, 0.3188], ["H", 0.5, 0.8333, 0.3188], ["H", 0.6667, 0.6667, 0.3188], ["H", 0.6667, 0.1667, 0.3188], ["H", 0.8333, 0.5, 0.3188], ["H", 0.0, 0.8333, 0.3188], ["H", 1.0, 0.3333, 0.3188], ["Ga", 0.0055, 0.507, 0.9986], ["Ga", 0.1684, 0.8358, 0.0028], ["Ga", 0.0002, 0.0016, 0.0016], ["Ga", 0.1688, 0.3334, 0.0022], ["Ga", 0.3387, 0.6649, 0.9994], ["Ga", 0.3352, 0.1692, 0.002], ["Ga", 0.5073, 0.5037, 0.0001], ["Ga", 0.67, 0.8411, 0.997], ["Ga", 0.4912, 0.9931, 0.9981], ["Ga", 0.672, 0.3303, 0.9964], ["Ga", 0.8343, 0.6681, 0.9991], ["Ga", 0.8415, 0.1725, 0.9979], ["N", 0.1726, 0.6693, 0.0124], ["N", 0.3342, 0.0015, 0.0139], ["N", 0.168, 0.1673, 0.0145], ["N", 0.3392, 0.5006, 0.0135], ["N", 0.5015, 0.8326, 0.0121], ["N", 0.5075, 0.3358, 0.0117], ["N", 0.6709, 0.6732, 0.0116], ["N", 0.8349, 0.0045, 0.0124], ["N", 0.6664, 0.1619, 0.0106], ["N", 0.8343, 0.5, 0.0114], ["N", 0.9989, 0.8323, 0.0136], ["N", 0.0027, 0.3399, 0.0124], ["Ga", 0.1675, 0.6661, 0.0516], ["Ga", 0.3344, 0.0003, 0.0522], ["Ga", 0.1668, 0.1666, 0.0525], ["Ga", 0.3346, 0.5006, 0.0519], ["Ga", 0.5007, 0.8334, 0.0509], ["Ga", 0.5022, 0.3342, 0.0511], ["Ga", 0.6677, 0.6685, 0.0509], ["Ga", 0.8327, 0.0006, 0.0512], ["Ga", 0.6666, 0.1659, 0.0501], ["Ga", 0.833, 0.4995, 0.0507], ["Ga", 0.9992, 0.8329, 0.0521], ["Ga", 0.9995, 0.334, 0.0514], ["N", 0.0, 0.5, 0.0645], ["N", 0.1667, 0.8333, 0.0645], ["N", 0.0, 0.0, 0.0645], ["N", 0.1667, 0.3333, 0.0645], ["N", 0.3333, 0.6667, 0.0645], ["N", 0.3333, 0.1667, 0.0645], ["N", 0.5, 0.5, 0.0645], ["N", 0.6667, 0.8333, 0.0645], ["N", 0.5, 0.0, 0.0645], ["N", 0.6667, 0.3333, 0.0645], ["N", 0.8333, 0.6667, 0.0645], ["N", 0.8333, 0.1667, 0.0645], ["Ga", 0.0, 0.5, 0.1034], ["Ga", 0.1667, 0.8333, 0.1034], ["Ga", 0.0, 0.0, 0.1034], ["Ga", 0.1667, 0.3333, 0.1034], ["Ga", 0.3333, 0.6667, 0.1034], ["Ga", 0.3333, 0.1667, 0.1034], ["Ga", 0.5, 0.5, 0.1034], ["Ga", 0.6667, 0.8333, 0.1034], ["Ga", 0.5, 0.0, 0.1034], ["Ga", 0.6667, 0.3333, 0.1034], ["Ga", 0.8333, 0.6667, 0.1034], ["Ga", 0.8333, 0.1667, 0.1034], ["N", 0.1667, 0.6667, 0.1162], ["N", 0.3333, 1.0, 0.1162], ["N", 0.1667, 0.1667, 0.1162], ["N", 0.3333, 0.5, 0.1162], ["N", 0.5, 0.8333, 0.1162], ["N", 0.5, 0.3333, 0.1162], ["N", 0.6667, 0.6667, 0.1162], ["N", 0.8333, 1.0, 0.1162], ["N", 0.6667, 0.1667, 0.1162], ["N", 0.8333, 0.5, 0.1162], ["N", 0.0, 0.8333, 0.1162], ["N", 1.0, 0.3333, 0.1162], ["Ga", 0.1667, 0.6667, 0.1551], ["Ga", 0.3333, 1.0, 0.1551], ["Ga", 0.1667, 0.1667, 0.1551], ["Ga", 0.3333, 0.5, 0.1551], ["Ga", 0.5, 0.8333, 0.1551], ["Ga", 0.5, 0.3333, 0.1551], ["Ga", 0.6667, 0.6667, 0.1551], ["Ga", 0.8333, 1.0, 0.1551], ["Ga", 0.6667, 0.1667, 0.1551], ["Ga", 0.8333, 0.5, 0.1551], ["Ga", 0.0, 0.8333, 0.1551], ["Ga", 1.0, 0.3333, 0.1551], ["N", 0.0, 0.5, 0.1679], ["N", 0.1667, 0.8333, 0.1679], ["N", 0.0, 0.0, 0.1679], ["N", 0.1667, 0.3333, 0.1679], ["N", 0.3333, 0.6667, 0.1679], ["N", 0.3333, 0.1667, 0.1679], ["N", 0.5, 0.5, 0.1679], ["N", 0.6667, 0.8333, 0.1679], ["N", 0.5, 0.0, 0.1679], ["N", 0.6667, 0.3333, 0.1679], ["N", 0.8333, 0.6667, 0.1679], ["N", 0.8333, 0.1667, 0.1679], ["Ga", 0.0, 0.5, 0.2069], ["Ga", 0.1667, 0.8333, 0.2069], ["Ga", 0.0, 0.0, 0.2069], ["Ga", 0.1667, 0.3333, 0.2069], ["Ga", 0.3333, 0.6667, 0.2069], ["Ga", 0.3333, 0.1667, 0.2069], ["Ga", 0.5, 0.5, 0.2069], ["Ga", 0.6667, 0.8333, 0.2069], ["Ga", 0.5, 0.0, 0.2069], ["Ga", 0.6667, 0.3333, 0.2069], ["Ga", 0.8333, 0.6667, 0.2069], ["Ga", 0.8333, 0.1667, 0.2069], ["N", 0.1667, 0.6667, 0.2196], ["N", 0.3333, 1.0, 0.2196], ["N", 0.1667, 0.1667, 0.2196], ["N", 0.3333, 0.5, 0.2196], ["N", 0.5, 0.8333, 0.2196], ["N", 0.5, 0.3333, 0.2196], ["N", 0.6667, 0.6667, 0.2196], ["N", 0.8333, 1.0, 0.2196], ["N", 0.6667, 0.1667, 0.2196], ["N", 0.8333, 0.5, 0.2196], ["N", 0.0, 0.8333, 0.2196], ["N", 1.0, 0.3333, 0.2196], ["H", 0.3333, 1.0, 0.2399], ["H", 0.1667, 0.1667, 0.2399], ["H", 0.3333, 0.5, 0.2399], ["H", 0.5, 0.8333, 0.2399], ["H", 0.6667, 0.6667, 0.2399], ["H", 0.6667, 0.1667, 0.2399], ["H", 0.8333, 0.5, 0.2399], ["H", 0.0, 0.8333, 0.2399], ["H", 1.0, 0.3333, 0.2399], ["O", 0.6573, 0.4777, 0.6987], ["Ca", 0.1224, 0.3211, 0.7644], ["O", 0.2974, 0.1798, 0.6523], ["O", 0.0286, 0.3848, 0.727], ["Ca", 0.0351, 0.9694, 0.8371], ["O", 0.1181, 0.0129, 0.7328], ["O", 0.7795, 0.7731, 0.6927], ["O", 0.5752, 0.2537, 0.6579], ["O", 0.1668, 0.3562, 0.5954], ["Ca", 0.176, 0.9993, 0.6199], ["O", 0.1356, 0.1886, 0.6952], ["Ca", 0.6298, 0.0413, 0.688], ["O", 0.3349, 0.6325, 0.9626], ["Ca", 0.0389, 0.179, 0.9389], ["Ca", 0.8013, 0.3476, 0.7895], ["O", 0.7096, 0.1573, 0.905], ["Ca", 0.2656, 0.8411, 0.8452], ["Al", 0.1922, 0.2531, 0.6629], ["O", 0.3178, 0.6598, 0.8989], ["O", 0.2041, 0.68, 0.6882], ["O", 0.7618, 0.3225, 0.7463], ["Al", 0.4063, 0.1473, 0.6735], ["Al", 0.4278, 0.487, 0.7578], ["Ca", 0.9753, 0.6297, 0.6258], ["O", 0.4168, 0.7518, 0.8452], ["O", 0.8487, 0.5789, 0.8365], ["Ca", 0.4882, 0.3273, 0.6184], ["O", 0.9492, 0.2978, 0.8492], ["Ca", 0.5712, 0.3376, 0.7354], ["O", 0.3354, 0.6771, 0.5907], ["O", 0.4866, 0.9817, 0.5947], ["O", 0.3832, 0.9782, 0.6773], ["O", 0.6721, 0.9926, 0.6467], ["O", 0.322, 0.1508, 0.9655], ["Ca", 0.875, 0.3684, 0.9355], ["Al", 0.2398, 0.4768, 0.8988], ["O", 0.6766, 0.8311, 0.5945], ["O", 0.8464, 0.6762, 0.9616], ["O", 0.5016, 0.5164, 0.5959], ["Ca", 0.0761, 0.4505, 0.678], ["O", 0.9266, 0.6795, 0.7195], ["Al", 0.8464, 0.268, 0.7232], ["O", 0.4807, 0.2323, 0.898], ["O", 0.1319, 0.8195, 0.6504], ["O", 0.7943, 0.299, 0.691], ["O", 0.319, 0.414, 0.9201], ["Ca", 0.7964, 0.9431, 0.8757], ["O", 0.1081, 0.8439, 0.8133], ["O", 0.4787, 0.6073, 0.7309], ["O", 0.6679, 0.3311, 0.5976], ["Al", 0.1703, 0.007, 0.9545], ["O", 0.3742, 0.7853, 0.6379], ["Ca", 0.7841, 0.9516, 0.8001], ["Ca", 0.7514, 0.6432, 0.8695], ["Al", 0.4525, 0.7132, 0.8757], ["O", 0.7933, 0.0897, 0.7204], ["Al", 0.544, 0.8178, 0.651], ["O", 0.2372, 0.4095, 0.866], ["Ca", 0.492, 0.3123, 0.9418], ["O", 0.3951, 0.1895, 0.7067], ["O", 0.8006, 0.6606, 0.5996], ["O", 0.6793, 0.864, 0.9607], ["Ca", 0.7465, 0.6394, 0.8002], ["Ca", 0.9542, 0.4909, 0.8672], ["O", 0.0179, 0.5496, 0.9618], ["O", 0.3395, 0.1604, 0.5948], ["Ca", 0.2647, 0.1722, 0.8871], ["Al", 0.3365, 0.4804, 0.9532], ["O", 0.6041, 0.7309, 0.8883], ["O", 0.3167, 0.314, 0.7445], ["Ca", 0.3213, 0.535, 0.6219], ["Al", 0.2729, 0.8085, 0.6633], ["Ca", 0.0632, 0.8554, 0.768], ["Al", 0.8234, 0.642, 0.6909], ["Ca", 0.9264, 0.0021, 0.7086], ["O", 0.2017, 0.7725, 0.744], ["O", 0.8808, 0.8166, 0.8979], ["O", 0.1155, 0.6226, 0.836], ["O", 0.0054, 0.9891, 0.5964], ["O", 0.9275, 0.6013, 0.785], ["O", 0.0298, 0.1171, 0.8775], ["Ca", 0.3547, 0.7203, 0.7223], ["Ca", 0.1497, 0.849, 0.7083], ["O", 0.8689, 0.1941, 0.961], ["O", 0.7979, 0.8289, 0.8375], ["O", 0.0219, 0.0093, 0.9654], ["O", 0.5031, 0.5057, 0.9623], ["O", 0.3225, 0.5006, 0.7819], ["Ca", 0.0041, 0.5636, 0.7449], ["Al", 0.6475, 0.2645, 0.8953], ["O", 0.0401, 0.2026, 0.6428], ["O", 0.5761, 0.6828, 0.6397], ["O", 0.0098, 0.1234, 0.8108], ["O", 0.6765, 0.3167, 0.9596], ["Al", 0.0011, 0.6904, 0.9502], ["O", 0.1556, 0.0238, 0.9205], ["Ca", 0.6557, 0.152, 0.6192], ["O", 0.0238, 0.3836, 0.7961], ["Al", 0.7163, 0.3865, 0.6764], ["O", 0.0646, 0.7294, 0.9172], ["O", 0.451, 0.9565, 0.9624], ["O", 0.1832, 0.816, 0.5958], ["Al", 0.06, 0.8702, 0.9005], ["O", 0.2901, 0.4371, 0.6641], ["O", 0.8426, 0.5512, 0.6633], ["Al", 0.6483, 0.6729, 0.6079], ["Ca", 0.7195, 0.6941, 0.7381], ["Ca", 0.7039, 0.7199, 0.9363], ["O", 0.8641, 0.1896, 0.5986], ["Ca", 0.5133, 0.5877, 0.6856], ["Al", 0.0551, 0.2817, 0.8722], ["Ca", 0.2942, 0.7743, 0.9389], ["O", 0.8321, 0.8202, 0.7727], ["O", 0.7709, 0.4392, 0.8935], ["O", 0.5918, 0.5005, 0.7666], ["Al", 0.2426, 0.1795, 0.7206], ["Al", 0.0048, 0.6584, 0.8167], ["Al", 0.0239, 0.3066, 0.6167], ["Ca", 0.2436, 0.5288, 0.8215], ["O", 0.0528, 0.3753, 0.9021], ["Al", 0.9407, 0.2338, 0.8165], ["O", 0.1623, 0.9343, 0.8708], ["Al", 0.3434, 0.823, 0.6044], ["Ca", 0.8493, 0.9967, 0.6211], ["O", 0.5082, 0.7965, 0.6853], ["Ca", 0.6559, 0.0441, 0.9449], ["O", 0.0418, 0.4584, 0.6316], ["O", 0.1505, 0.8421, 0.9648], ["O", 0.7668, 0.1444, 0.8058], ["O", 0.1865, 0.3391, 0.9661]]}, "structure_after_r2scan": {"lattice_angstrom": [[9.567, 5.524, 0.0], [-9.567, 5.524, 0.0], [0.0, 0.0, 50.219]], "sites_fractional": [["Ga", 0.9999, 0.5008, 0.5518], ["Ga", 0.1658, 0.8324, 0.559], ["Ga", 0.0007, 1.0, 0.5608], ["Ga", 0.1675, 0.3335, 0.5598], ["Ga", 0.3353, 0.6652, 0.5556], ["Ga", 0.3318, 0.1647, 0.5596], ["Ga", 0.4975, 0.4988, 0.5587], ["Ga", 0.6663, 0.8363, 0.5583], ["Ga", 0.4977, 0.9994, 0.5584], ["Ga", 0.6639, 0.3326, 0.562], ["Ga", 0.8283, 0.6696, 0.5626], ["Ga", 0.8357, 0.1688, 0.5606], ["N", 0.1664, 0.6671, 0.5446], ["N", 0.3311, 0.9981, 0.5455], ["N", 0.1653, 0.1672, 0.5465], ["N", 0.3321, 0.4966, 0.5453], ["N", 0.5015, 0.8356, 0.5448], ["N", 0.5007, 0.3337, 0.5466], ["N", 0.6655, 0.6666, 0.5463], ["N", 0.8352, 0.0039, 0.5467], ["N", 0.6684, 0.168, 0.5475], ["N", 0.8313, 0.5024, 0.548], ["N", 0.9969, 0.8296, 0.5474], ["N", 0.9994, 0.3329, 0.546], ["Ga", 0.168, 0.6688, 0.5059], ["Ga", 0.3332, 0.0002, 0.5071], ["Ga", 0.1665, 0.1663, 0.5078], ["Ga", 0.3333, 0.4986, 0.5068], ["Ga", 0.5014, 0.8347, 0.5066], ["Ga", 0.4998, 0.3331, 0.5078], ["Ga", 0.6667, 0.6666, 0.5075], ["Ga", 0.8341, 0.0007, 0.5078], ["Ga", 0.6671, 0.167, 0.508], ["Ga", 0.8302, 0.5007, 0.5074], ["Ga", 0.999, 0.8327, 0.5081], ["Ga", 1.0, 0.3309, 0.5066], ["N", 0.0, 0.5, 0.4942], ["N", 0.1667, 0.8333, 0.4942], ["N", 0.0, 0.0, 0.4942], ["N", 0.1667, 0.3333, 0.4942], ["N", 0.3333, 0.6667, 0.4942], ["N", 0.3333, 0.1667, 0.4942], ["N", 0.5, 0.5, 0.4942], ["N", 0.6667, 0.8333, 0.4942], ["N", 0.5, 0.0, 0.4942], ["N", 0.6667, 0.3333, 0.4942], ["N", 0.8333, 0.6667, 0.4942], ["N", 0.8333, 0.1667, 0.4942], ["Ga", 0.0, 0.5, 0.4553], ["Ga", 0.1667, 0.8333, 0.4553], ["Ga", 0.0, 0.0, 0.4553], ["Ga", 0.1667, 0.3333, 0.4553], ["Ga", 0.3333, 0.6667, 0.4553], ["Ga", 0.3333, 0.1667, 0.4553], ["Ga", 0.5, 0.5, 0.4553], ["Ga", 0.6667, 0.8333, 0.4553], ["Ga", 0.5, 0.0, 0.4553], ["Ga", 0.6667, 0.3333, 0.4553], ["Ga", 0.8333, 0.6667, 0.4553], ["Ga", 0.8333, 0.1667, 0.4553], ["N", 0.1667, 0.6667, 0.4425], ["N", 0.3333, 1.0, 0.4425], ["N", 0.1667, 0.1667, 0.4425], ["N", 0.3333, 0.5, 0.4425], ["N", 0.5, 0.8333, 0.4425], ["N", 0.5, 0.3333, 0.4425], ["N", 0.6667, 0.6667, 0.4425], ["N", 0.8333, 1.0, 0.4425], ["N", 0.6667, 0.1667, 0.4425], ["N", 0.8333, 0.5, 0.4425], ["N", 0.0, 0.8333, 0.4425], ["N", 1.0, 0.3333, 0.4425], ["Ga", 0.1667, 0.6667, 0.4036], ["Ga", 0.3333, 1.0, 0.4036], ["Ga", 0.1667, 0.1667, 0.4036], ["Ga", 0.3333, 0.5, 0.4036], ["Ga", 0.5, 0.8333, 0.4036], ["Ga", 0.5, 0.3333, 0.4036], ["Ga", 0.6667, 0.6667, 0.4036], ["Ga", 0.8333, 1.0, 0.4036], ["Ga", 0.6667, 0.1667, 0.4036], ["Ga", 0.8333, 0.5, 0.4036], ["Ga", 0.0, 0.8333, 0.4036], ["Ga", 1.0, 0.3333, 0.4036], ["N", 0.0, 0.5, 0.3908], ["N", 0.1667, 0.8333, 0.3908], ["N", 0.0, 0.0, 0.3908], ["N", 0.1667, 0.3333, 0.3908], ["N", 0.3333, 0.6667, 0.3908], ["N", 0.3333, 0.1667, 0.3908], ["N", 0.5, 0.5, 0.3908], ["N", 0.6667, 0.8333, 0.3908], ["N", 0.5, 0.0, 0.3908], ["N", 0.6667, 0.3333, 0.3908], ["N", 0.8333, 0.6667, 0.3908], ["N", 0.8333, 0.1667, 0.3908], ["Ga", 0.0, 0.5, 0.3518], ["Ga", 0.1667, 0.8333, 0.3518], ["Ga", 0.0, 0.0, 0.3518], ["Ga", 0.1667, 0.3333, 0.3518], ["Ga", 0.3333, 0.6667, 0.3518], ["Ga", 0.3333, 0.1667, 0.3518], ["Ga", 0.5, 0.5, 0.3518], ["Ga", 0.6667, 0.8333, 0.3518], ["Ga", 0.5, 0.0, 0.3518], ["Ga", 0.6667, 0.3333, 0.3518], ["Ga", 0.8333, 0.6667, 0.3518], ["Ga", 0.8333, 0.1667, 0.3518], ["N", 0.1667, 0.6667, 0.3391], ["N", 0.3333, 1.0, 0.3391], ["N", 0.1667, 0.1667, 0.3391], ["N", 0.3333, 0.5, 0.3391], ["N", 0.5, 0.8333, 0.3391], ["N", 0.5, 0.3333, 0.3391], ["N", 0.6667, 0.6667, 0.3391], ["N", 0.8333, 1.0, 0.3391], ["N", 0.6667, 0.1667, 0.3391], ["N", 0.8333, 0.5, 0.3391], ["N", 0.0, 0.8333, 0.3391], ["N", 1.0, 0.3333, 0.3391], ["H", 0.3333, 1.0, 0.3188], ["H", 0.1667, 0.1667, 0.3188], ["H", 0.3333, 0.5, 0.3188], ["H", 0.5, 0.8333, 0.3188], ["H", 0.6667, 0.6667, 0.3188], ["H", 0.6667, 0.1667, 0.3188], ["H", 0.8333, 0.5, 0.3188], ["H", 0.0, 0.8333, 0.3188], ["H", 1.0, 0.3333, 0.3188], ["Ga", 0.004, 0.5074, 0.9987], ["Ga", 0.1668, 0.8357, 0.0023], ["Ga", 0.9983, 0.0006, 0.0018], ["Ga", 0.1669, 0.3322, 0.0019], ["Ga", 0.3382, 0.6639, 0.9994], ["Ga", 0.333, 0.1678, 0.0013], ["Ga", 0.5051, 0.5009, 0.0002], ["Ga", 0.6679, 0.8373, 0.9982], ["Ga", 0.4902, 0.9921, 0.9982], ["Ga", 0.669, 0.3291, 0.997], ["Ga", 0.8317, 0.6665, 0.9997], ["Ga", 0.8371, 0.1697, 0.9978], ["N", 0.1721, 0.6696, 0.0121], ["N", 0.3324, 0.0008, 0.0135], ["N", 0.167, 0.1668, 0.0143], ["N", 0.3372, 0.4991, 0.0133], ["N", 0.5, 0.8314, 0.0124], ["N", 0.5044, 0.3334, 0.0119], ["N", 0.6683, 0.6699, 0.0121], ["N", 0.8331, 0.0033, 0.0125], ["N", 0.6644, 0.1608, 0.0108], ["N", 0.8331, 0.4989, 0.0117], ["N", 0.9978, 0.8314, 0.0135], ["N", 0.0003, 0.3385, 0.0118], ["Ga", 0.1676, 0.6665, 0.0515], ["Ga", 0.3341, 0.0003, 0.052], ["Ga", 0.1669, 0.1667, 0.0524], ["Ga", 0.3343, 0.5003, 0.0519], ["Ga", 0.5003, 0.8333, 0.0511], ["Ga", 0.5014, 0.3336, 0.0512], ["Ga", 0.6671, 0.6678, 0.0513], ["Ga", 0.8325, 0.0007, 0.0513], ["Ga", 0.6662, 0.1656, 0.0503], ["Ga", 0.8328, 0.4993, 0.0509], ["Ga", 0.9992, 0.8328, 0.0521], ["Ga", 0.9991, 0.3338, 0.0512], ["N", 0.0, 0.5, 0.0645], ["N", 0.1667, 0.8333, 0.0645], ["N", 0.0, 0.0, 0.0645], ["N", 0.1667, 0.3333, 0.0645], ["N", 0.3333, 0.6667, 0.0645], ["N", 0.3333, 0.1667, 0.0645], ["N", 0.5, 0.5, 0.0645], ["N", 0.6667, 0.8333, 0.0645], ["N", 0.5, 0.0, 0.0645], ["N", 0.6667, 0.3333, 0.0645], ["N", 0.8333, 0.6667, 0.0645], ["N", 0.8333, 0.1667, 0.0645], ["Ga", 0.0, 0.5, 0.1034], ["Ga", 0.1667, 0.8333, 0.1034], ["Ga", 0.0, 0.0, 0.1034], ["Ga", 0.1667, 0.3333, 0.1034], ["Ga", 0.3333, 0.6667, 0.1034], ["Ga", 0.3333, 0.1667, 0.1034], ["Ga", 0.5, 0.5, 0.1034], ["Ga", 0.6667, 0.8333, 0.1034], ["Ga", 0.5, 0.0, 0.1034], ["Ga", 0.6667, 0.3333, 0.1034], ["Ga", 0.8333, 0.6667, 0.1034], ["Ga", 0.8333, 0.1667, 0.1034], ["N", 0.1667, 0.6667, 0.1162], ["N", 0.3333, 1.0, 0.1162], ["N", 0.1667, 0.1667, 0.1162], ["N", 0.3333, 0.5, 0.1162], ["N", 0.5, 0.8333, 0.1162], ["N", 0.5, 0.3333, 0.1162], ["N", 0.6667, 0.6667, 0.1162], ["N", 0.8333, 1.0, 0.1162], ["N", 0.6667, 0.1667, 0.1162], ["N", 0.8333, 0.5, 0.1162], ["N", 0.0, 0.8333, 0.1162], ["N", 1.0, 0.3333, 0.1162], ["Ga", 0.1667, 0.6667, 0.1551], ["Ga", 0.3333, 1.0, 0.1551], ["Ga", 0.1667, 0.1667, 0.1551], ["Ga", 0.3333, 0.5, 0.1551], ["Ga", 0.5, 0.8333, 0.1551], ["Ga", 0.5, 0.3333, 0.1551], ["Ga", 0.6667, 0.6667, 0.1551], ["Ga", 0.8333, 1.0, 0.1551], ["Ga", 0.6667, 0.1667, 0.1551], ["Ga", 0.8333, 0.5, 0.1551], ["Ga", 0.0, 0.8333, 0.1551], ["Ga", 1.0, 0.3333, 0.1551], ["N", 0.0, 0.5, 0.1679], ["N", 0.1667, 0.8333, 0.1679], ["N", 0.0, 0.0, 0.1679], ["N", 0.1667, 0.3333, 0.1679], ["N", 0.3333, 0.6667, 0.1679], ["N", 0.3333, 0.1667, 0.1679], ["N", 0.5, 0.5, 0.1679], ["N", 0.6667, 0.8333, 0.1679], ["N", 0.5, 0.0, 0.1679], ["N", 0.6667, 0.3333, 0.1679], ["N", 0.8333, 0.6667, 0.1679], ["N", 0.8333, 0.1667, 0.1679], ["Ga", 0.0, 0.5, 0.2069], ["Ga", 0.1667, 0.8333, 0.2069], ["Ga", 0.0, 0.0, 0.2069], ["Ga", 0.1667, 0.3333, 0.2069], ["Ga", 0.3333, 0.6667, 0.2069], ["Ga", 0.3333, 0.1667, 0.2069], ["Ga", 0.5, 0.5, 0.2069], ["Ga", 0.6667, 0.8333, 0.2069], ["Ga", 0.5, 0.0, 0.2069], ["Ga", 0.6667, 0.3333, 0.2069], ["Ga", 0.8333, 0.6667, 0.2069], ["Ga", 0.8333, 0.1667, 0.2069], ["N", 0.1667, 0.6667, 0.2196], ["N", 0.3333, 1.0, 0.2196], ["N", 0.1667, 0.1667, 0.2196], ["N", 0.3333, 0.5, 0.2196], ["N", 0.5, 0.8333, 0.2196], ["N", 0.5, 0.3333, 0.2196], ["N", 0.6667, 0.6667, 0.2196], ["N", 0.8333, 1.0, 0.2196], ["N", 0.6667, 0.1667, 0.2196], ["N", 0.8333, 0.5, 0.2196], ["N", 0.0, 0.8333, 0.2196], ["N", 1.0, 0.3333, 0.2196], ["H", 0.3333, 1.0, 0.2399], ["H", 0.1667, 0.1667, 0.2399], ["H", 0.3333, 0.5, 0.2399], ["H", 0.5, 0.8333, 0.2399], ["H", 0.6667, 0.6667, 0.2399], ["H", 0.6667, 0.1667, 0.2399], ["H", 0.8333, 0.5, 0.2399], ["H", 0.0, 0.8333, 0.2399], ["H", 1.0, 0.3333, 0.2399], ["O", 0.6413, 0.4707, 0.7004], ["Ca", 0.093, 0.307, 0.767], ["O", 0.2812, 0.171, 0.653], ["O", 0.007, 0.3763, 0.7291], ["Ca", 0.0077, 0.9826, 0.8357], ["O", 0.093, 0.0034, 0.7328], ["O", 0.7609, 0.7631, 0.6944], ["O", 0.5591, 0.2483, 0.6594], ["O", 0.1588, 0.3558, 0.5957], ["Ca", 0.1673, 0.9945, 0.6198], ["O", 0.1151, 0.1847, 0.6954], ["Ca", 0.6141, 0.0371, 0.6887], ["O", 0.334, 0.6298, 0.9626], ["Ca", 0.0318, 0.1785, 0.9387], ["Ca", 0.7635, 0.3476, 0.7896], ["O", 0.6573, 0.0716, 0.899], ["Ca", 0.2352, 0.846, 0.8424], ["Al", 0.1785, 0.2471, 0.6632], ["O", 0.2968, 0.6539, 0.9003], ["O", 0.1897, 0.6732, 0.6886], ["O", 0.7344, 0.3117, 0.7468], ["Al", 0.3889, 0.14, 0.6745], ["Al", 0.3985, 0.4745, 0.7591], ["Ca", 0.9618, 0.6234, 0.6273], ["O", 0.3783, 0.7525, 0.8453], ["O", 0.8142, 0.5831, 0.8381], ["Ca", 0.4803, 0.3238, 0.6191], ["O", 0.9433, 0.3121, 0.8494], ["Ca", 0.5436, 0.3272, 0.7362], ["O", 0.3329, 0.6763, 0.5912], ["O", 0.4825, 0.9797, 0.5951], ["O", 0.3687, 0.9722, 0.679], ["O", 0.6643, 0.9896, 0.6477], ["O", 0.3188, 0.1484, 0.9645], ["Ca", 0.8676, 0.3679, 0.9371], ["Al", 0.2324, 0.4725, 0.8995], ["O", 0.6713, 0.8288, 0.5947], ["O", 0.8392, 0.6741, 0.9623], ["O", 0.4965, 0.5134, 0.5962], ["Ca", 0.0606, 0.4415, 0.6788], ["O", 0.9112, 0.6727, 0.7218], ["Al", 0.8261, 0.2612, 0.7245], ["O", 0.4632, 0.1961, 0.8974], ["O", 0.1203, 0.8152, 0.6508], ["O", 0.7804, 0.293, 0.6917], ["O", 0.3249, 0.4187, 0.9195], ["Ca", 0.7667, 0.964, 0.8768], ["O", 0.0692, 0.8443, 0.8125], ["O", 0.4524, 0.5939, 0.7318], ["O", 0.6606, 0.3282, 0.5981], ["Al", 0.1636, 0.0073, 0.9536], ["O", 0.3656, 0.7852, 0.6387], ["Ca", 0.7555, 0.9608, 0.7983], ["Ca", 0.7215, 0.6768, 0.8657], ["Al", 0.4242, 0.722, 0.8755], ["O", 0.7731, 0.0827, 0.7218], ["Al", 0.535, 0.8151, 0.6516], ["O", 0.2265, 0.4141, 0.8659], ["Ca", 0.4912, 0.3064, 0.9401], ["O", 0.3712, 0.1821, 0.7075], ["O", 0.7951, 0.659, 0.6], ["O", 0.6737, 0.8505, 0.9618], ["Ca", 0.7119, 0.6396, 0.7999], ["Ca", 0.9247, 0.4944, 0.868], ["O", 0.0157, 0.5531, 0.9617], ["O", 0.3327, 0.1584, 0.5952], ["Ca", 0.2514, 0.1593, 0.8862], ["Al", 0.3357, 0.4776, 0.953], ["O", 0.5794, 0.7427, 0.8861], ["O", 0.2884, 0.3007, 0.7462], ["Ca", 0.3148, 0.5313, 0.6222], ["Al", 0.2602, 0.8036, 0.664], ["Ca", 0.0245, 0.8435, 0.767], ["Al", 0.8084, 0.6346, 0.6931], ["Ca", 0.9047, 0.9946, 0.7084], ["O", 0.1851, 0.7635, 0.7456], ["O", 0.8551, 0.8187, 0.8978], ["O", 0.0814, 0.6255, 0.8359], ["O", 0.999, 0.9888, 0.5965], ["O", 0.8897, 0.5989, 0.7858], ["O", 0.0144, 0.1169, 0.8743], ["Ca", 0.3376, 0.7136, 0.7227], ["Ca", 0.1338, 0.8398, 0.7097], ["O", 0.8551, 0.184, 0.9605], ["O", 0.7709, 0.8475, 0.836], ["O", 0.0187, 0.0116, 0.9658], ["O", 0.4998, 0.4983, 0.9624], ["O", 0.2957, 0.4905, 0.7836], ["Ca", 0.9895, 0.5549, 0.7485], ["Al", 0.6219, 0.2056, 0.8947], ["O", 0.0283, 0.1987, 0.6429], ["O", 0.5673, 0.6803, 0.64], ["O", 0.9828, 0.1361, 0.8072], ["O", 0.6718, 0.3188, 0.9604], ["Al", 0.9926, 0.6905, 0.95], ["O", 0.1364, 0.0207, 0.9198], ["Ca", 0.6506, 0.1499, 0.6196], ["O", 0.9895, 0.3902, 0.795], ["Al", 0.7009, 0.3806, 0.6778], ["O", 0.0358, 0.7236, 0.916], ["O", 0.4494, 0.9505, 0.9627], ["O", 0.1793, 0.8147, 0.5958], ["Al", 0.0333, 0.8671, 0.8997], ["O", 0.2796, 0.4312, 0.6643], ["O", 0.8283, 0.546, 0.6651], ["Al", 0.6419, 0.6706, 0.6082], ["Ca", 0.6898, 0.6821, 0.7384], ["Ca", 0.6942, 0.7094, 0.9366], ["O", 0.8568, 0.1869, 0.5986], ["Ca", 0.4971, 0.5814, 0.6858], ["Al", 0.0456, 0.2852, 0.8718], ["Ca", 0.2855, 0.7684, 0.9398], ["O", 0.7975, 0.8182, 0.7724], ["O", 0.7598, 0.3718, 0.8978], ["O", 0.5632, 0.4889, 0.7681], ["Al", 0.2178, 0.1715, 0.7212], ["Al", 0.968, 0.6595, 0.8173], ["Al", 0.0151, 0.3042, 0.6169], ["Ca", 0.2116, 0.5319, 0.8217], ["O", 0.0472, 0.3592, 0.9044], ["Al", 0.9142, 0.2441, 0.8166], ["O", 0.1339, 0.9309, 0.8699], ["Al", 0.3385, 0.8213, 0.6049], ["Ca", 0.8423, 0.9945, 0.6214], ["O", 0.4962, 0.7914, 0.6858], ["Ca", 0.6479, 0.0173, 0.944], ["O", 0.0281, 0.4526, 0.6325], ["O", 0.1449, 0.8424, 0.9638], ["O", 0.736, 0.152, 0.809], ["O", 0.1834, 0.3378, 0.9657]]}, "definitions": "The barrier for holes is the channel's valence edge less the insulator's, and that for electrons is the insulator's conduction edge less the channel's. By our own rule, the glass's valence edge passes over one filled level for every 20 anions, which in oxides usually puts it 0.2 to 0.7 eV under the highest, and with nitrogen can put it further. Its conduction edge passes over up to as many empty levels that are spread over fewer than ten atoms.", "run_times": ["r²SCAN and HSE06 on the channel's crystal (4 atoms): 11 s on 16 vCPUs (Intel Xeon).", "melt, quench and vibrations of the glass with PET-MAD, 6 runs (121 atoms): 2,445 to 3,901 s each on 4 vCPUs (AMD EPYC).", "r²SCAN relaxation of the glass in the DFT code, 6 runs (121 atoms): 90 to 848 s each on 16 vCPUs (AMD EPYC).", "levels of the glass in the DFT code, once with HSE06 and twice with dielectric-dependent PBE0, 6 runs (121 atoms): 281 to 535 s each on 16 vCPUs (AMD EPYC, Intel Xeon).", "melt and quench of the insulator on the channel with PET-MAD, 10 runs (298 atoms): 1,036 to 2,084 s each on 16 vCPUs (AMD EPYC, Intel Xeon).", "r²SCAN relaxation of the stack in the DFT code, 10 runs (388 atoms): 437 to 1,023 s each on 16 vCPUs (Intel Xeon)."]}